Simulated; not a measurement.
{"formula": "Mg2Rh5GaB2", "space_group": "P4/mbm", "property": "electric field gradients and quadrupole couplings", "method": {"name": "r²SCAN", "program": "dft", "known_error": "In our tests on 74 crystals, 83 quadrupole couplings of various elements lay typically 10% from the measured ones, and within 25% four times in five, though small ones can be far off."}, "notes": ["The gradients are for atoms at rest. Vzz is the tensor's principal value of largest size. A coupling is the size of eQVzz/h, for the isotope's tabulated quadrupole moment Q (Stone, IAEA, INDC(NDS)-0833, 2021). A site's number counts its element's sites in the structure's order."], "caution": "Some of these results are doubtful; see the notes after them.", "structure": {"cell": {"a": 9.333, "c": 2.91}, "sites": [["Mg", "4g", 0.1758, 0.6758, 0], ["Rh", "2c", 0, 0.5, 0.5], ["Rh", "8j", 0.0711, 0.2152, 0.5], ["Ga", "2a", 0, 0, 0], ["B", "4g", 0.3736, 0.8736, 0]], "relaxed_in": "r²SCAN", "starting_structure": "a calculated one from the Materials Cloud three-dimensional crystals database, as copied in the data set Massive Atomic Diversity"}, "values": {"sites": {"Mg": {"Vzz_1e21_V_per_m2": -0.47, "asymmetry": 0.79, "isotope": "25Mg", "quadrupole_coupling_size_MHz": 2.25, "highest_NQR_line_MHz": 0.616}, "Rh1": {"Vzz_1e21_V_per_m2": -4.79, "asymmetry": 0.4}, "Rh2": {"Vzz_1e21_V_per_m2": 0.91, "asymmetry": 0.71}, "Ga": {"Vzz_1e21_V_per_m2": 3.7, "asymmetry": 0.0, "Vzz_axis": "along c", "isotope": "69Ga", "quadrupole_coupling_size_MHz": 15.3, "highest_NQR_line_MHz": 7.66}, "B": {"Vzz_1e21_V_per_m2": 0.33, "asymmetry": 0.05, "isotope": "11B", "quadrupole_coupling_size_MHz": 0.328, "highest_NQR_line_MHz": 0.164}}}, "ground_state": {"method": "r²SCAN", "program": "dft", "energy_above_hull_meV_per_atom": 0, "magnetic_order": "none"}, "notes_on_the_results": {"notes": ["By Löwdin's projections, Ga's p orbital along the axis of Vzz holds 0.71 electrons, and the two across it 0.87 each on average. These counts move charge from anions to cations, so they compare only between sites with like neighbours, and to about 0.03 electron. In our tests an imbalance of under 0.2 electron followed the gradient poorly.", "At Mg, Rh1, Rh2 and B, a coarser mesh of k-points may change the gradient by up to a quarter, or by 0.04 × 10²¹ V/m² where it is small."]}, "run_times": {"this_property": ["r²SCAN single point with electric field gradients, 2 runs (20 atoms): 10 s (352 k-points) and 19 s (750 k-points) on 16 vCPUs (AMD EPYC).", "r²SCAN single point (20 atoms, 352 k-points): 19 s on 16 vCPUs (AMD EPYC).", "Together these used 13 vCPU-minutes."]}}